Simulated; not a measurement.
{"formula": "YMg11Ni", "space_group": "C2/m", "property": "optical response and colour of a metal", "method": {"name": "r²SCAN", "program": "dft", "known_error": "In our tests on 21 metals, its reflectance near 633 nm missed the measured one by 4 percentage points in the median, but by 19 to 28 in copper, TiN and AuAl₂, and in an earlier test by 38 in VN."}, "notes": ["The spectrum is that of independent particles, without local fields or spin–orbit coupling. The free electrons' damping isn't calculated, but taken as 0.1 eV. The transitions between bands are smeared by 0.1 eV, and their lifetimes, which would smooth peaks and dips, are left out.", "A reflectance is a flat surface's at normal incidence, and the colour is that of its mirror reflection in daylight. They and ε are means over polarisations. The film is free-standing and has that mean ε, and the sunlight is AM1.5G. The sphere is far smaller than the wavelength, and a value for a range is a mean over photon energy. The dip is the lowest clear local minimum from 390 to 750 nm, and its place is only rough.", "The lowest plasmon is taken as the first energy at which ε₁ rises through zero with an ε₂ under 2, or under 5 if that zero is sharp. The strongest peak of energy loss can lie far higher. Over 8 eV ε₁ often grazes zero, so the plasmon can be many eV wide, and another zero could have counted. Its energy hasn't been tested against measurement."], "values": {"unscreened_plasma_energy_of_free_electrons_eV": 4.44, "least_unscreened_plasma_energy_over_polarisations_eV": 4.29, "polarisation_of_plasmon_and_onset": "none, as they are those of the mean ε", "lowest_plasmon_eV": 11.24, "interband_onset_eV": null, "reflectance_percent": {"450 nm": 75, "550 nm": 72, "633 nm": 70, "650 nm": 70}, "permittivity_at_633_nm": {"ε1": -15, "ε2": 23}, "dip_in_reflectance": {"wavelength_nm": 610, "reflectance_percent": 70}, "interband_ε2": {"0.5 eV": 104, "0.75 eV": 60, "1 eV": 38, "1.25 eV": 32, "1.5 eV": 31, "2 eV": 22, "3 eV": 7.9, "5 eV": 1.8}, "plasmonic_quality_−ε1/ε2_at_633_nm": 0.66, "colour_CIELAB": {"L*": 88, "a*": 0, "b*": -2, "C*": 2}, "sunlight_absorbed_by_an_opaque_piece_percent": 26, "daylight_through_a_10_nm_film_percent": 19, "width_of_hyperbolic_range_eV": 0.0, "absorption_of_a_small_sphere_in_water_um2_per_um3": {"400 to 700 nm": 12, "700 to 1350 nm": 3.7}, "mean_interband_ε2_from_800_to_2500_nm": 48}, "structure": {"cell": {"a": 5.662, "b": 14.233, "c": 7.548, "beta": 110.91}, "sites": [["Y", "2a", 0, 0, 0], ["Mg", "2c", 0, 0, 0.5], ["Mg", "4e", 0.25, 0.25, 0], ["Mg", "8j", 0.094, 0.3986, 0.2203], ["Mg", "8j", 0.1929, 0.167, 0.3607], ["Ni", "2d", 0, 0.5, 0.5]], "relaxed_in": "r²SCAN", "starting_structure": "a calculated one from the Alexandria database"}, "ground_state": {"method": "r²SCAN", "program": "dft", "energy_above_hull_meV_per_atom": 36, "magnetic_order": "none"}, "notes_on_the_results": {"notes": ["The free electrons' plasma energy is 4.44 eV (4.7 at 7° from a, 4.3 nearly perpendicular to the ab plane and 4.3 along b). With the transitions between bands, the lowest plasmon lies at 11.24 eV, where the mean ε₁ rises through zero and ε₂, with the free electrons' part, is 0.19.", "The mean ε₂ of the transitions between bands is already over 1 at 0.3 eV, the lowest energy that is looked at, so no onset is given. A clear window, in which it stays under 1 just above the plasmon, is looked for only where the plasmon lies under 5 eV.", "At 633 nm, depending on the polarisation, the reflectance runs from 68 to 72%, a contrast of 4 points.", "The absorption of a small sphere of it in water has no strong, clear peak between 0.5 and 5 eV, but rises to 252 μm² per μm³ by 5 eV. The sphere's plasmon needs ε₁ near −3.5 and a small ε₂."]}, "run_times": {"this_property": ["r²SCAN single point with independent-particle optics (13 atoms, 240 k-points, 164 bands, k·p interpolation between the k-points): 72 s on 16 vCPUs (AMD EPYC)."]}}